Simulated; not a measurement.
{"formula": "CsBePuSe3", "space_group": "P2_1/m", "property": "magnetic ordering temperature, exchange couplings and magnons", "method": {"name": "r²SCAN+rVV10 fit to collinear orders' energies, with a classical Monte Carlo", "program": "The DFT code and UppASD 6.0.2", "known_error": "Our tests had too few crystals with such spins to give its error."}, "notes": ["These values belong to the calculated collinear order, which may well not be the real one, and another order would have others.", "The couplings are from the energies of collinear orders, with the relaxed crystal held. 12 runs were made, in cells of up to 24 atoms. The k-meshes have 30 to 63 points.", "The Curie–Weiss temperature is much rougher than an ordering temperature, and can have the wrong sign where couplings compete.", "With the same couplings, quantum spins S would have mean-field and Curie–Weiss temperatures (S + 1)/S times as large as these classical ones.", "The remaining notes are on the crystal's structure and ground state.", "A partly filled 5f shell has several states in r²SCAN, and a calculation can end in one that is up to 0.1 eV per atom above the lowest, with another gap and another ranking of the magnetic orders.", "r²SCAN puts the filled 5f levels of plutonium too high and the empty ones too low, so the real gap may be much wider than r²SCAN's.", "r²SCAN+rVV10 can choose the wrong magnetic order, or give one to a crystal that really has none."], "caution": "Some of these results are doubtful; see the notes after them.", "values": {"curie_temperature_K": null}, "structure": {"cell": {"a": 9.922, "b": 4.078, "c": 9.732, "beta": 110.13}, "sites": [["Cs", "2e", 0.2072, 0.25, 0.2422], ["Be", "2e", 0.0738, 0.25, 0.6088], ["Pu", "2e", 0.6701, 0.25, 0.1488], ["Se", "2e", 0.1177, 0.25, 0.8447], ["Se", "2e", 0.5291, 0.25, 0.8342], ["Se", "2e", 0.8415, 0.25, 0.4669]], "relaxed_in": "r²SCAN+rVV10", "starting_structure": "a calculated one from the Alexandria database"}, "ground_state": {"method": "r²SCAN+rVV10", "program": "dft", "energy_above_hull_meV_per_atom": 52, "magnetic_order": "ferromagnetic", "kind_of_order_is_decided_in_this_method": false}, "notes_on_the_results": {"notes": ["Because of the f moments of Pu, none of the figures below is given as a value.", "They are fitted to E = −Σ J e·e over pairs of unit vectors, so a positive J favours parallel spins. There are 4 couplings, out to 8.3 Å, which take in those of longer bonds. Of the couplings, 1 is too small to tell from none, and taken as none. The fit has no separate term for 2 bonds within that reach, the shortest at 7.10 Å, so their couplings are either missing or taken in by others. The model lacks a coupling between spins two steps apart along a row of neighbours, at 8.2 Å, which no order in a merely doubled cell can show. The fit misses the energies by 0.03 meV per spin, where those energies span 14 meV per spin. The spins are Pu 5.0 μB, by the orders' net moments. Spin–orbit coupling is left out, and the functional describes the f moments of Pu badly, so what follows may be far from the truth.", "The chief couplings in meV, each with the first atom's number of such neighbours: Pu–Pu +6.44 (2 at 4.08 Å), +1.30 (2 at 4.15 Å), +0.10 (2 at 7.93 Å).", "All of one atom's couplings add up to: Pu +15.7 meV.", "In the model this order is stable against every small turn, so no spiral, canting or other order lies lower. But the coupling that the model lacks, two steps along a row, can turn such an order into a spiral, and usually lowers the ordering temperature. So a spiral isn't ruled out for the crystal.", "In a classical Monte Carlo (UppASD) it orders at 8.7 K, against 61 K in mean field. Its couplings of over a twentieth of the strongest join the spins only into chains. The Monte Carlo's figure then rests on what little holds the order together, and on the shape of the sample that was simulated, so it isn't given as a value. Whether and where the real crystal orders would also depend on quantum fluctuations and on the anisotropy, which is left out. The Curie–Weiss temperature is +61 K for these classical spins.", "Magnons, by UppASD's linear spin-wave theory without anisotropy: their band is 11 meV wide, and some spins twist almost freely, at least in one direction, so no stiffness is given for the long waves.", "The remaining notes are on the crystal's structure and ground state.", "The ground state's moments on plutonium are the spins alone, without the orbital moments that spin–orbit coupling brings. The real moments on plutonium, and their order, may be quite different, or they may vanish.", "The magnetic order is undecided, since the lowest states are too close to rank with confidence."]}, "run_times": {"this_property": ["r²SCAN+rVV10 single point, 12 runs (spin-polarised): from 59 s (12 atoms, 63 k-points) to 3.6 min (24 atoms, 30 k-points) on 16 vCPUs (Intel Xeon), summing to 28 min.", "UppASD, classical Heisenberg Monte Carlo temperature scan with the model's ground state and spin waves (2 spins and 6 couplings per cell, supercells of some thousands of spins): 26 s on 16 vCPUs (Intel Xeon).", "Together these used 7.7 vCPU-hours."]}}